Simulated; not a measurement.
{"formula": "BaMnH9", "space_group": "P6_3/mmc", "property": "lattice thermal conductivity", "of": {"temperature_K": 300}, "method": {"name": "the phonons' Boltzmann equation with three-phonon, four-phonon and isotope scattering, and wave-like tunnelling between branches, on forces from r²SCAN", "program": "The DFT code, phono3py 4.13 and FourPhonon 1.3, with our own scripts for the force constants", "known_error": "In our tests near 300 K, some in PBEsol, crystals that were too anharmonic for this method or had imaginary modes came out at 0.3 to 4 times the measured value."}, "notes": ["The crystal is taken as perfectly ordered, and any mixing of its elements on one kind of site, as in a solid solution, would usually lower the conductivity, and greatly if their masses differ widely.", "Wavevectors q are in the reciprocal axes of the conventional cell.", "The remaining notes are on the crystal's structure and ground state.", "The gap in r²SCAN is typically 20 to 30% too narrow, by our tests."], "caution": "Some of these results are doubtful; see the notes after them.", "structure": {"cell": {"a": 5.026, "c": 9.345}, "sites": [["Ba", "2a", 0, 0, 0], ["Mn", "2c", "1/3", "2/3", 0.25], ["H", "6h", 0.1605, 0.321, 0.25], ["H", "12k", 0.4614, 0.9228, 0.1362]], "relaxed_in": "r²SCAN", "starting_structure": "a guess, made by putting other elements into another crystal's structure, and relaxing or resizing it with learned potentials"}, "values": {"conductivity_W_per_m_K": null}, "ground_state": {"method": "r²SCAN", "program": "dft", "energy_above_hull_meV_per_atom": 25, "magnetic_order": "none"}, "notes_on_the_results": {"notes": ["The conductivity isn't settled, since at 300 K the calculated widths of its phonons are on average 43.4% of their frequencies, counting none as over 100%, and we trust this perturbation theory only up to 8%. The fitted force constants give no imaginary phonon.", "The solution itself came to 1.18 W/(m K), as a mean over directions. That and the figures below may be far off, and count as no values. In our tests, crystals that were too anharmonic mostly came out at 0.4 to 0.9 times their measured conductivities, but CuI at 4 times. The force constants were fitted to the forces in 48 randomly displaced supercells, with Born charges found by perturbation theory with r²SCAN.", "By direction, the solution came to 1.22 W/(m K) in the plane of a and b, and 1.12 along c.", "The heat capacity is 1.89 MJ/(m³ K). In displacements as large as classical thermal motion's, the cubic forces are 18% of the harmonic ones. The strongest bonds set that figure, which says little of a loosely held atom. Over all the modes, most of which carry little heat, the phonons' widths are on average 43.4% of their frequencies. Four-phonon collisions make 34% of the scattering of those that carry the heat.", "Half of the heat is carried by phonons below 49 cm⁻¹, and nine tenths below 130, in a spectrum that reaches 2089 and whose widest gap runs from 1076 to 1885. Half is carried by free paths of over 2.1 nm, in modes that hold 0.77% of the heat capacity. Half is carried by phonons that are faster than 2.2 km/s, and half by those that live longer than 1.4 ps. These medians follow whichever modes still carry the heat, so more scattering can raise them.", "By frequency, in steps of 20 cm⁻¹ from zero, the shares of the heat are 18, 29, 14, 12, 9, 4, 7 and 4%, with 3% above 160. By branch, counted from the lowest at each wavevector, the first 6 carry 15, 23, 23, 5, 9 and 8%, and the other 60 together 16%.", "These are the 8 modes with the largest shares of the heat on this mesh of 245 wavevectors, each with its number of equivalent wavevectors, its frequency, speed and lifetime, and their joint share: branch 3 at q = (0, 0, 1/5), ×2, 35 cm⁻¹, 4.8 km/s, 7.8 ps, 14.7%; branch 2 at q = (0, 0, 1/5), ×2, 19 cm⁻¹, 2.6 km/s, 16 ps, 8.8%; branch 1 at q = (0, 0, 1/5), ×2, 19 cm⁻¹, 2.6 km/s, 16 ps, 8.8%; branch 2 at q = (1/7, 0, 0), ×6, 29 cm⁻¹, 2.5 km/s, 1.6 ps, 3.7%; branch 3 at q = (1/7, 0, 1/5), ×12, 54 cm⁻¹, 3.8 km/s, 0.41 ps, 3.7%; branch 1 at q = (0, 0, 2/5), ×2, 37 cm⁻¹, 2.2 km/s, 8.7 ps, 3.4%; branch 2 at q = (0, 0, 2/5), ×2, 37 cm⁻¹, 2.2 km/s, 8.7 ps, 3.4%; branch 5 at q = (1/7, 0, 2/5), ×12, 77 cm⁻¹, 3.4 km/s, 0.59 ps, 3.3%. The modes nearest Γ also stand for the longer waves that the mesh misses, so their shares, and those of the lowest frequencies, depend on the mesh. The four-phonon rates are sampled at random, so the lifetime and share of a mode that is scattered mostly that way can be far off.", "It would be 24% higher without four-phonon scattering, the same with one isotope of each element, and 2% higher by relaxation times. Tunnelling between modes gives 78% of it, or 0.93 W/(m K), which is left out of the shares of the heat above. Our own correction for the longest sound waves, which phono3py's mesh samples poorly, gives 2% of the conductivity. In grains of 100 nm, whose walls scatter every phonon, it is 1.15 W/(m K), or 97% as much. That includes 0.93 W/(m K) of tunnelling, which was calculated again with the walls' scattering added to the modes' widths. Of the heat in those grains, tunnelling aside, half is carried below 54 cm⁻¹ and nine tenths below 132, and the lowest three branches carry 57%. With tunnelling, the conductivity within such a grain is 1.21 W/(m K) along a, 1.21 along b and 1.03 along c. Tunnelling isn't calculated again for the mean values without four-phonon scattering and with one isotope of each element, but is held at 0.93 W/(m K).", "By the fitted force constants, the lowest optical mode at Γ is 63 cm⁻¹, moving the atoms mostly perpendicular to c, with 100% of its kinetic energy on Ba; and the lowest mode of the waves that double the cell, at M, is 17 cm⁻¹, moving the atoms mostly perpendicular to c, with 79% of its kinetic energy on Ba and 13% on Mn. Under 40 cm⁻¹ the fit can be off by tens of cm⁻¹, and can hide a weak instability. A mode can be low because its atoms are heavy, so these shares needn't show which atom is held most loosely.", "At 300 K its phonons are strongly damped. Heat then also shifts their frequencies, which is left out, and can change the value by a third or more. Hydrogen's zero-point motion is large, and its effect on the force constants is left out. In our test, r²SCAN gave LiH 1.5 times its measured conductivity, and NaH 3 times a pressed pellet's.", "In its harmonic spectrum, by frozen waves, a mode at Γ or on the zone's boundary is too soft, beside the calculation's noise, to be sure of its frequency or that it's real."]}, "run_times": {"this_property": ["Drawing of randomly displaced supercells: 2 s on 4 vCPUs (Intel Xeon).", "r²SCAN single point, 52 runs: from 4 s (66 atoms, 2×2×2 k-mesh) to 34 s (110 atoms, 18 k-points) on 16 vCPUs, summing to 10 min.", "r²SCAN DFPT permittivity and Born charges with their ground state (22 atoms, 75 k-points, further k-points of its own for the field's response): 11 s on 16 vCPUs (Intel Xeon).", "phono3py and FourPhonon, phonon Boltzmann transport with three-phonon scattering and randomly sampled four-phonon processes, after a fit of force constants to given forces (22 atoms, 245 three-phonon q-points): 3.6 min on 16 vCPUs (AMD EPYC).", "Together these used 3.8 vCPU-hours."]}}